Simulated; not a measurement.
{"material": "amorphous Mg₀.₅Si₀.₅O₁.₂₉N₀.₁₄ on GaN", "family": "amorphous insulators on GaN and silicon carbide", "design": {"channel": "GaN", "host": "Mg", "guest": "Si", "share": 0.5, "nitrogen": 0.1}, "what": "one cell of amorphous Mg₀.₅Si₀.₅O₁.₂₉N₀.₁₄", "formula": "Mg26N8O66Si26", "method": "Quenched from the melt with the learned potential PET-MAD, which also gave the vibrations, and relaxed with its cell in r²SCAN (our DFT code). The gap with vibrations is from one snapshot, so its difference from the gap at rest is noisy. A gap is at Γ. It passes over one filled level for every 20 anions, and up to as many empty ones that are spread over fewer than ten atoms. The optical permittivity is from r²SCAN in VASP.", "check_against_measurements": {"summary": "Barriers for holes were compared with 18 photoemission values from three groups, mostly of simple oxides on GaN. A change of insulator within one group's values was 0.63 eV off, against 1.03 eV for predicting no change, but among the metal oxides alone it was hardly better than predicting no change. Barriers for electrons failed the same check (1.6 eV off, no better than no change), and oxynitrides, the interface's own dipole and the other properties are unchecked.", "properties": {"barrier for holes": {"bar": "missed, with an error in a change of 0.63 eV, where 0.5 was allowed and predicting no change gives 1.03", "least_change_taken_as_resolved": "0.65 eV"}}, "failed": {"barrier for electrons": "an error in a change of 1.63 eV, against a bar of 0.50 and 1.60 for predicting no change"}}, "known_limit": "Against 12 measured cases on GaN and SiC, ten of this method's conduction edges were within about 0.8 eV, as often high as low. MgO's was about 3 eV too low, and that of an oxide of Al and Ti 1.5 eV too high. So a change in the barrier for electrons between insulators was no better than predicting none.", "caveats": ["By our own rule, a cell is partly crystallised if its cations' strongest Bragg peak is over half a perfect crystal's. Glassy ones have 0.15 to 0.4 of it, and some lie between.", "The hybrid's gaps of these glasses can miss those of real films by about 2 eV either way. Silica's is 9.9 eV against a measured 8.9 (Afanas'ev and Stesmans, 2000), and MgO's barriers on GaN are 2.3 eV for holes and 0.1 for electrons, against a measured 1.2 and 2.8 (Supardan and colleagues, 2019)."], "quench_ps": 15.0, "partly_crystallised": false, "density_g_cm3": 2.626, "optical_permittivity_zz": 2.567, "gap_ev": {"r2scan": 4.171, "hse06": 5.123, "dielectric_dependent_pbe0": 7.121, "dielectric_dependent_pbe0_with_vibrations": 6.915}, "cations": {"Mg": {"anions_around": 4.269, "median_bond_angstrom": 2.028}, "Si": {"anions_around": 4.0, "median_bond_angstrom": 1.637}}, "largest_force_left_ev_angstrom": 0.046, "structure_from_learned_potential": {"lattice_angstrom": [[11.7, 0.0, 0.0], [0.0, 11.7, 0.0], [0.0, 0.0, 11.7]], "sites_fractional": [["O", 0.1651, 0.0521, 0.2041], ["Si", 0.3984, 0.3494, 0.9276], ["O", 0.9591, 0.2584, 0.1684], ["Mg", 0.0418, 0.4759, 0.4071], ["O", 0.1069, 0.297, 0.7053], ["O", 0.2833, 0.9869, 0.4823], ["O", 0.5651, 0.8894, 0.9878], ["O", 0.2426, 0.8693, 0.0854], ["Mg", 0.2, 0.5062, 0.9774], ["Mg", 0.9603, 0.0057, 0.5433], ["O", 0.2224, 0.4804, 0.3797], ["O", 0.5533, 0.4968, 0.1359], ["N", 1.0, 0.5006, 0.7855], ["O", 0.4291, 0.5729, 0.5236], ["Si", 0.7078, 0.9338, 0.6455], ["O", 0.121, 0.8757, 0.8417], ["Si", 0.5513, 0.7544, 0.0216], ["N", 0.9208, 0.2293, 0.886], ["Mg", 0.1102, 0.209, 0.3849], ["Mg", 0.7046, 0.9577, 0.9385], ["Mg", 0.7926, 0.24, 0.1863], ["Si", 0.4242, 0.4487, 0.1401], ["Si", 0.4864, 0.6513, 0.4253], ["Si", 0.9706, 0.6307, 0.7326], ["Mg", 0.4994, 0.87, 0.2537], ["Mg", 0.9764, 0.8549, 0.7313], ["O", 0.844, 0.9227, 0.6445], ["Mg", 0.6607, 0.5368, 0.2628], ["Si", 0.1528, 0.9975, 0.7798], ["Mg", 0.9653, 0.1901, 0.721], ["O", 0.6976, 0.3749, 0.2712], ["O", 0.1588, 0.3283, 0.2416], ["O", 0.5268, 0.5532, 0.714], ["N", 0.1016, 0.8544, 0.3046], ["Mg", 0.5708, 0.094, 0.7686], ["O", 0.8882, 0.5408, 0.0242], ["O", 0.4136, 0.2209, 0.8701], ["O", 0.7425, 0.3013, 0.0233], ["O", 0.9359, 0.9923, 0.2182], ["Mg", 0.217, 0.7162, 0.8123], ["Si", 0.914, 0.5776, 0.1538], ["O", 0.1922, 0.6547, 0.2438], ["O", 0.3913, 0.3966, 0.265], ["O", 0.8157, 0.1036, 0.0618], ["Mg", 0.7934, 0.6519, 0.9312], ["Mg", 0.6444, 0.4311, 0.0093], ["Si", 0.266, 0.6124, 0.3555], ["Si", 0.0716, 0.7234, 0.273], ["O", 0.8023, 0.6167, 0.2213], ["Si", 0.8889, 0.2866, 0.5181], ["O", 0.0893, 0.4834, 0.5691], ["O", 0.305, 0.6057, 0.7083], ["O", 0.6551, 0.9082, 0.7735], ["O", 0.0181, 0.9977, 0.0106], ["O", 0.0136, 0.6537, 0.3888], ["O", 0.8229, 0.8864, 0.0489], ["O", 0.9879, 0.3173, 0.4247], ["O", 0.3269, 0.5321, 0.0904], ["O", 0.6817, 0.5418, 0.8833], ["Si", 0.2781, 0.9907, 0.1383], ["O", 0.0215, 0.8374, 0.5339], ["Si", 0.5501, 0.5684, 0.849], ["Mg", 0.1055, 0.8314, 0.0002], ["Si", 0.0355, 0.4123, 0.6756], ["O", 0.7652, 0.3339, 0.481], ["O", 0.4159, 0.3303, 0.063], ["O", 0.9122, 0.3562, 0.6369], ["O", 0.9924, 0.699, 0.1593], ["Mg", 0.7624, 0.7804, 0.1702], ["O", 0.3694, 0.1438, 0.6325], ["O", 0.3728, 0.391, 0.6449], ["O", 0.1856, 0.6759, 0.968], ["O", 0.5023, 0.4387, 0.8994], ["O", 0.6797, 0.7071, 0.0468], ["O", 0.9922, 0.48, 0.2238], ["Si", 0.9435, 0.7291, 0.4935], ["O", 0.0897, 0.7014, 0.7057], ["N", 0.2851, 0.2421, 0.4058], ["O", 0.5595, 0.2603, 0.4449], ["Mg", 0.1828, 0.6132, 0.5979], ["Mg", 0.9462, 0.4066, 0.9241], ["O", 0.4671, 0.7544, 0.133], ["O", 0.0366, 0.0285, 0.7082], ["Mg", 0.2673, 0.2774, 0.7417], ["O", 0.0511, 0.055, 0.4005], ["O", 0.3986, 0.6197, 0.3191], ["N", 0.6251, 0.6411, 0.4009], ["O", 0.2783, 0.3916, 0.8791], ["Si", 0.7954, 0.1954, 0.9478], ["Mg", 0.0624, 0.156, 0.9607], ["Mg", 0.178, 0.8582, 0.4615], ["O", 0.6546, 0.0627, 0.6206], ["Si", 0.9021, 0.9943, 0.0839], ["Mg", 0.5025, 0.8595, 0.8272], ["Mg", 0.3578, 0.0825, 0.3656], ["Mg", 0.4114, 0.2766, 0.5259], ["O", 0.453, 0.7916, 0.4315], ["O", 0.246, 0.9465, 0.6893], ["N", 0.4935, 0.6923, 0.8996], ["Si", 0.5133, 0.8953, 0.5044], ["Mg", 0.3066, 0.7029, 0.0922], ["O", 0.4314, 0.0125, 0.8384], ["O", 0.376, 0.9819, 0.2344], ["Si", 0.2738, 0.3556, 0.3224], ["O", 0.4473, 0.9228, 0.624], ["N", 0.6485, 0.8517, 0.5329], ["O", 0.8318, 0.7685, 0.424], ["Si", 0.3361, 0.0122, 0.6079], ["O", 0.508, 0.0042, 0.4185], ["Mg", 0.6364, 0.1008, 0.4591], ["Si", 0.0617, 0.9874, 0.2797], ["O", 0.6661, 0.8413, 0.2946], ["O", 0.8974, 0.1569, 0.5627], ["Si", 0.3436, 0.0971, 0.9038], ["Si", 0.0467, 0.3607, 0.1619], ["O", 0.6984, 0.1214, 0.8783], ["O", 0.3277, 0.0788, 0.0408], ["Si", 0.6789, 0.293, 0.3793], ["Si", 0.6929, 0.7702, 0.4142], ["Si", 0.4057, 0.5259, 0.6533], ["O", 0.8986, 0.7181, 0.8148], ["N", 0.2064, 0.111, 0.8524], ["O", 0.7248, 0.1686, 0.3319], ["O", 0.2308, 0.6933, 0.4613], ["O", 0.0834, 0.3931, 0.033], ["O", 0.9127, 0.6445, 0.5992]]}, "structure_after_r2scan": {"lattice_angstrom": [[11.655, 0.083, 0.285], [0.083, 11.444, -0.069], [0.285, -0.069, 12.006]], "sites_fractional": [["O", 0.1623, 0.0527, 0.2007], ["Si", 0.4121, 0.3397, 0.9238], ["O", 0.9633, 0.2494, 0.1668], ["Mg", 0.0465, 0.4786, 0.4201], ["O", 0.1024, 0.2994, 0.7101], ["O", 0.2701, 0.9973, 0.4699], ["O", 0.5725, 0.8846, 0.9879], ["O", 0.2488, 0.8632, 0.0925], ["Mg", 0.2116, 0.4976, 0.9842], ["Mg", 0.9297, 0.0066, 0.5106], ["O", 0.2203, 0.4789, 0.3757], ["O", 0.5599, 0.4875, 0.1359], ["N", 0.9992, 0.5115, 0.785], ["O", 0.4306, 0.5811, 0.5316], ["Si", 0.6911, 0.9368, 0.6396], ["O", 0.177, 0.8754, 0.8559], ["Si", 0.5557, 0.7485, 0.026], ["N", 0.9209, 0.2364, 0.893], ["Mg", 0.1084, 0.2066, 0.3845], ["Mg", 0.7127, 0.9487, 0.9301], ["Mg", 0.7937, 0.2365, 0.1916], ["Si", 0.4306, 0.4396, 0.1358], ["Si", 0.4856, 0.6506, 0.4265], ["Si", 0.9692, 0.6418, 0.7306], ["Mg", 0.4977, 0.8684, 0.2558], ["Mg", 0.958, 0.867, 0.7106], ["O", 0.8286, 0.9321, 0.6273], ["Mg", 0.6622, 0.5352, 0.2598], ["Si", 0.1524, 0.9964, 0.7928], ["Mg", 0.9668, 0.1836, 0.7337], ["O", 0.7098, 0.3753, 0.2838], ["O", 0.1607, 0.3248, 0.2371], ["O", 0.5279, 0.5548, 0.7179], ["N", 0.1001, 0.8553, 0.3074], ["Mg", 0.5698, 0.0945, 0.7849], ["O", 0.8975, 0.5455, 0.0239], ["O", 0.4305, 0.2073, 0.8684], ["O", 0.7364, 0.2961, 0.0363], ["O", 0.9338, 0.9759, 0.208], ["Mg", 0.2121, 0.7111, 0.8177], ["Si", 0.9199, 0.5787, 0.1519], ["O", 0.1988, 0.6535, 0.2457], ["O", 0.3918, 0.3867, 0.2561], ["O", 0.8202, 0.0996, 0.0632], ["Mg", 0.8009, 0.6523, 0.9301], ["Mg", 0.6535, 0.434, 0.0046], ["Si", 0.267, 0.6119, 0.3548], ["Si", 0.0742, 0.7219, 0.2732], ["O", 0.8044, 0.6187, 0.2188], ["Si", 0.8919, 0.2906, 0.5286], ["O", 0.0983, 0.4876, 0.5743], ["O", 0.3049, 0.612, 0.7121], ["O", 0.6478, 0.9055, 0.768], ["O", 0.0276, 0.9941, 0.009], ["O", 0.0124, 0.6524, 0.3882], ["O", 0.8288, 0.8781, 0.0384], ["O", 0.9885, 0.3215, 0.4307], ["O", 0.3346, 0.5265, 0.0903], ["O", 0.6916, 0.5413, 0.876], ["Si", 0.2804, 0.9904, 0.1373], ["O", 0.0123, 0.8456, 0.5295], ["Si", 0.5579, 0.5632, 0.848], ["Mg", 0.1197, 0.8326, 0.0028], ["Si", 0.0351, 0.4182, 0.6776], ["O", 0.7649, 0.3265, 0.4936], ["O", 0.4252, 0.3216, 0.0557], ["O", 0.9108, 0.3719, 0.6374], ["O", 0.0005, 0.6987, 0.1624], ["Mg", 0.7625, 0.7811, 0.1661], ["O", 0.3474, 0.1545, 0.6251], ["O", 0.3727, 0.3949, 0.6467], ["O", 0.1889, 0.6675, 0.9722], ["O", 0.5175, 0.4285, 0.8948], ["O", 0.6832, 0.6985, 0.0498], ["O", 0.9939, 0.4773, 0.216], ["Si", 0.9399, 0.7317, 0.4914], ["O", 0.0874, 0.7177, 0.7065], ["N", 0.2807, 0.243, 0.4025], ["O", 0.5579, 0.2696, 0.4481], ["Mg", 0.1892, 0.6225, 0.6016], ["Mg", 0.9584, 0.4108, 0.9232], ["O", 0.4698, 0.7516, 0.137], ["O", 0.0175, 0.0164, 0.7645], ["Mg", 0.2647, 0.2756, 0.7413], ["O", 0.0275, 0.062, 0.384], ["O", 0.403, 0.6091, 0.3261], ["N", 0.6253, 0.6401, 0.3995], ["O", 0.2923, 0.3847, 0.88], ["Si", 0.797, 0.1944, 0.9554], ["Mg", 0.0629, 0.1641, 0.9658], ["Mg", 0.1715, 0.8631, 0.458], ["O", 0.6358, 0.0691, 0.6255], ["Si", 0.9064, 0.9866, 0.0772], ["Mg", 0.5026, 0.849, 0.8401], ["Mg", 0.3568, 0.0867, 0.3578], ["Mg", 0.401, 0.2835, 0.5215], ["O", 0.448, 0.7941, 0.4234], ["O", 0.2081, 0.9689, 0.6675], ["N", 0.4972, 0.6835, 0.9112], ["Si", 0.4991, 0.9004, 0.499], ["Mg", 0.3138, 0.6992, 0.0872], ["O", 0.4255, 0.9981, 0.8359], ["O", 0.3783, 0.9868, 0.2277], ["Si", 0.2718, 0.3522, 0.3159], ["O", 0.4207, 0.9283, 0.6106], ["N", 0.635, 0.8579, 0.5277], ["O", 0.8279, 0.7714, 0.4279], ["Si", 0.3127, 0.023, 0.5948], ["O", 0.5006, 0.0107, 0.4149], ["Mg", 0.6235, 0.1058, 0.4659], ["Si", 0.0555, 0.986, 0.2711], ["O", 0.6669, 0.8423, 0.2944], ["O", 0.9118, 0.1604, 0.5762], ["Si", 0.3418, 0.0909, 0.9019], ["Si", 0.0505, 0.3539, 0.1598], ["O", 0.7056, 0.1166, 0.8844], ["O", 0.3253, 0.076, 0.0363], ["Si", 0.6851, 0.2942, 0.3897], ["Si", 0.6894, 0.7719, 0.4115], ["Si", 0.4089, 0.5302, 0.6578], ["O", 0.8891, 0.7323, 0.8081], ["N", 0.2092, 0.1182, 0.853], ["O", 0.7296, 0.1639, 0.3437], ["O", 0.2277, 0.6949, 0.4596], ["O", 0.0916, 0.3792, 0.0309], ["O", 0.9153, 0.6507, 0.5997]]}, "run_times": ["r²SCAN and HSE06 on the channel's crystal in our DFT code (4 atoms): 11 s on 16 vCPUs (Intel Xeon).", "melt, quench and vibrations of the glass with PET-MAD, 6 runs (126 atoms): 2,773 to 2,915 s each on 4 vCPUs (AMD EPYC).", "r²SCAN relaxation of the glass in our DFT code, 6 runs (126 atoms): 111 to 414 s each on 16 vCPUs (AMD EPYC).", "levels of the glass in our DFT code, once with HSE06 and twice with dielectric-dependent PBE0, 6 runs (126 atoms): 285 to 457 s each on 16 vCPUs (AMD EPYC).", "melt and quench of the insulator on the channel with PET-MAD, 10 runs (308 atoms): 1,350 to 2,013 s each on 16 vCPUs (AMD EPYC).", "r²SCAN relaxation of the stack in our DFT code, 10 runs (398 atoms): 383 to 1,468 s each on 16 vCPUs (Intel Xeon)."]}